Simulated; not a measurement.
{"material": "amorphous Zr₅₀Hf₂₅Y₂₅ oxide", "nominal_atomic_percent": {"Hf": 8.7, "O": 65.22, "Y": 8.7, "Zr": 17.39}, "how_its_cells_were_made": "The learned potential PET-MAD-S 1.6 cooled 6 melts of about 100 atoms (starting temperature 4200 to 4500 K) at 93 to 890 K/ps, with its pressure corrected to DFT's, to 45% of their starting temperature, and then to 300 K in a few ps. VASP, in r²SCAN+rVV10 without spin, then relaxed each glass's atoms and volume at 0 K. Springs kept the hot anions from pairing. So fast a quench leaves more disorder than a real glass has, and the composition may really crystallise or unmix.", "cell": "Number 4 of 6. One cell's values scatter about the glass's.", "atoms_in_the_cell": {"Hf": 9, "O": 64, "Y": 8, "Zr": 17}, "structure": {"method": "A learned potential's quench, last relaxed in r²SCAN+rVV10 by our DFT code.", "cubic_cell_side_angstrom": 10.808, "positions_angstrom": {"Hf": [[3.3, 5.77, 5.61], [8.94, 0.39, 10.58], [2.32, 6.84, 10.08], [0.72, 5.2, 3.69], [4.81, 8.79, 4.86], [0.49, 3.28, 0.35], [4.4, 1.08, 6.62], [6.36, 1.38, 3.95], [5.15, 9.93, 9.27]], "O": [[3.53, 10.76, 8.19], [2.58, 4.56, 4.0], [4.22, 3.72, 10.54], [3.65, 8.45, 9.33], [9.03, 6.59, 10.21], [7.38, 5.6, 4.89], [3.47, 7.36, 6.87], [0.51, 4.91, 1.67], [7.66, 2.77, 3.37], [10.16, 10.1, 4.0], [5.77, 2.49, 5.64], [4.35, 9.36, 2.98], [6.12, 0.56, 8.1], [9.02, 7.75, 4.23], [1.1, 7.37, 8.38], [4.76, 1.6, 2.68], [8.72, 5.3, 2.06], [8.36, 9.41, 6.67], [3.06, 1.64, 5.26], [8.1, 0.49, 4.67], [5.91, 4.87, 2.4], [3.83, 5.81, 9.06], [1.43, 5.02, 10.0], [0.97, 7.73, 0.51], [0.16, 1.32, 6.17], [7.38, 6.01, 7.45], [4.51, 0.71, 10.5], [6.98, 3.58, 8.23], [2.62, 10.2, 1.17], [6.7, 8.23, 4.03], [9.79, 4.63, 7.9], [1.37, 2.6, 9.2], [6.66, 10.67, 2.63], [3.45, 6.52, 0.93], [9.98, 2.56, 1.95], [0.01, 1.01, 10.73], [0.79, 9.36, 6.36], [1.21, 6.47, 5.35], [9.43, 3.57, 10.31], [3.33, 9.95, 5.89], [6.93, 4.12, 0.03], [0.46, 7.13, 2.99], [3.77, 7.15, 4.2], [1.63, 9.46, 3.76], [1.97, 2.2, 1.19], [1.05, 1.48, 3.64], [2.11, 4.72, 7.07], [1.12, 9.99, 8.88], [10.39, 4.19, 4.82], [6.4, 8.46, 8.78], [4.16, 2.55, 8.04], [6.17, 7.13, 1.32], [9.84, 7.3, 6.64], [9.25, 10.49, 1.62], [8.56, 7.92, 1.73], [9.03, 0.67, 8.42], [6.06, 9.59, 0.25], [6.35, 6.2, 9.78], [5.74, 10.75, 5.47], [5.02, 5.14, 6.48], [8.79, 9.3, 9.98], [7.46, 1.6, 0.33], [8.45, 2.5, 6.33], [5.89, 7.95, 6.37]], "Y": [[2.23, 0.64, 10.06], [2.9, 2.58, 3.15], [9.71, 2.16, 4.37], [10.25, 2.42, 7.87], [10.07, 9.08, 8.17], [0.58, 0.15, 2.01], [5.82, 2.42, 9.73], [2.64, 8.12, 2.32]], "Zr": [[0.08, 8.28, 4.73], [1.53, 0.22, 5.18], [6.92, 4.1, 6.26], [7.82, 7.44, 5.92], [2.46, 9.03, 7.63], [7.32, 7.94, 10.63], [5.19, 5.39, 0.61], [7.71, 0.47, 6.74], [4.86, 10.66, 1.58], [0.37, 5.86, 7.22], [8.12, 4.94, 9.27], [8.17, 3.33, 1.49], [7.21, 6.39, 2.92], [8.33, 9.59, 3.21], [2.96, 3.93, 8.85], [10.15, 6.69, 1.15], [5.35, 6.75, 7.98]]}}, "density": {"method": "The volume that VASP's r²SCAN+rVV10 gave after the learned potential's quench.", "known_error": "It was 4% from the measured density (root mean square) in 45 oxide glasses and dense films.", "g_per_cm3": 6.43}, "thermal_conductivity": {"method": "Calculated by the harmonic theory of Allen and Feldman, in r²SCAN+rVV10 without spin, by our plane-wave PAW DFT code. That relaxed the cell's atoms again at its volume, to 0.003 eV/Å, and found its force constants by perturbation theory, at 500 eV and Γ. They were interpolated to 4×4×4 wavevectors, with the long-ranged forces of the Born charges. A mode's diffusivity sums its couplings to the others by the heat flux, and we gave that sum's delta function a Gaussian's standard deviation of 1.1 meV, which is four spacings of the lower half of the modes. The modes have Bose–Einstein statistics, and the structure is frozen at every temperature. Anharmonicity, the long free paths of sound waves, any electrons' heat and a film's interfaces are left out.", "known_error": "It usually reads low, and it failed its check on films. For about 55 bulk oxide glasses at room temperature, it gave a median 0.8 of the measured value, and 0.65 to 1.1 for eight in ten. About a quarter of those were measured as diffusivities, which we multiplied by our own heat capacities. For 19 oxide and nitride films the median was 0.8 too, but that range was 0.5 to 1.6, and it predicted the changes between one laboratory's films no better than assuming none. In–Zn and In–Ga–Zn oxides read 0.45 to 0.75, and no oxide of Hf or Zr could be checked. Other temperatures are nearly unchecked, and the cold values can be much lower still, as Si₃N₄'s was at 100 K.", "at_300_k_w_per_m_k": 0.899, "along_x_y_and_z_at_300_k_w_per_m_k": [0.91, 0.866, 0.92], "by_temperature_w_per_m_k": {"100 K": 0.428, "150 K": 0.61, "200 K": 0.742, "250 K": 0.834, "300 K": 0.899, "400 K": 0.978, "500 K": 1.02, "600 K": 1.05}}, "dielectric_response": {"method": "Perturbation theory in r²SCAN+rVV10 by our DFT code, on a shifted 2×2×2 mesh, with the ions' part from the harmonic modes at Γ. One soft mode can dominate that part in a cell.", "known_error": "These weren't themselves checked against measurements. In 356 oxide cells both constants were a median 2% above those of a method in VASP, whose static constant erred by about 25% against measured oxides. That one was 1.6 to 1.8 times too high for five of nine films with much La or Zr, and only 0.4 to 0.6 of the four highest measured constants, those of Nb₂O₅, SrTa₂O₆, LaLuO₃ and a bismuth borate.", "electronic_dielectric_constant": 4.38, "static_dielectric_constant": 21.2, "mean_born_charges_e": {"Hf": 4.91, "O": -2.53, "Y": 3.91, "Zr": 5.07}}, "notes_on_the_results": {"remarks": ["3 of the 6 melts showed Bragg peaks at first, and ended amorphous only when cooled again, faster."]}, "run_times": ["r²SCAN+rVV10 relaxation, perturbation theory with a field and Allen–Feldman sums in our DFT code (98 atoms): 680 s on 16 vCPUs (AMD EPYC)."]}